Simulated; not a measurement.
{"formula": "Mn3Pd2Te8", "space_group": "C2/m", "property": "altermagnetism and spin splitting", "method": {"name": "r²SCAN+rVV10", "program": "dft", "known_error": "Its classing of a given order agreed with a second analysis for all 137 antiferromagnets in our tests, so it is as sure as the calculated order and structure."}, "notes": ["The values leave out spin–orbit coupling.", "The remaining notes are on the crystal's structure and ground state.", "r²SCAN+rVV10 can give a metal moments that are too large, or that the real one lacks, and can choose the wrong order."], "structure": {"cell": {"a": 13.712, "b": 7.824, "c": 6.552, "beta": 109.07}, "sites": [["Mn", "2a", 0, 0, 0], ["Mn", "4h", 0, 0.2541, 0.5], ["Pd", "4i", 0.2526, 0, 0.4858], ["Te", "4i", 0.1225, 0, 0.7364], ["Te", "4i", 0.3817, 0, 0.2467], ["Te", "8j", 0.127, 0.249, 0.2556]], "relaxed_in": "r²SCAN+rVV10", "starting_structure": "a calculated one from the Alexandria database"}, "values": {"is_altermagnet": false, "largest_spin_moment_within_a_sphere_μB": 4.09}, "ground_state": {"method": "r²SCAN+rVV10", "program": "dft", "energy_above_hull_meV_per_atom": 95, "magnetic_order": "antiferromagnetic"}, "notes_on_the_results": {"notes": ["In the calculated order, spins are parallel out to 6.69 Å, and opposed in all of the Mn1–Mn2 pairs at 6.84 Å and in all of the Mn2–Mn2 pairs at 6.86 Å. An element's sites are numbered as they come in the structure. The real crystal's pattern can be another.", "It isn't an altermagnet, since a translation takes one spin's atoms to the other's, which makes the two spins' bands the same at every k-point. None of the orders that were searched is one."]}}